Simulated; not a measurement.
{"formula": "SmCrO3", "space_group": "Pnma", "property": "sound speeds, the Debye temperature, and rough estimates of the thermal conductivity", "method": {"name": "Christoffel's equation for sound, starting from the crystal as relaxed in vdW-DF2", "program": "VASP 6.6.1", "run_in": "vdW-DF2", "by_quantity": ["Debye temperature, longitudinal speed of sound, transverse speed of sound: vdW-DF2, from the elastic constants"], "in_general": "The elastic constants, from strained cells in the ground state's own method, give the speeds and the Debye temperature. Cahill's model gives the conductivity of a glass, and Slack's formula a rough one for the crystal, with no scattering calculated and the anharmonicity guessed from Poisson's ratio. In our test on 51 measured crystals, with r²SCAN's elastic constants, Slack's was typically off by a factor of 2.6, either way. The ground state's own program gives the stresses. Our own scripts fit the elastic constants to them, and apply the published formulas.", "caveats": ["Our PAW files hold the 4f electrons of Sm in the core, as those of a trivalent ion, so its 4f moments and levels are left out unless a method treats that shell by name."]}, "values": {"longitudinal_sound_speed_of_a_polycrystal_in_km/s": 6.42, "shear_sound_speed_of_a_polycrystal_in_km/s": 3.53, "Debye_mean_of_the_sound_speeds_in_km/s": 3.93, "highest_sound_speed_in_any_direction_in_km/s": 6.61, "lowest_sound_speed_in_any_direction_in_km/s": 3.01, "acoustic_impedance_of_a_polycrystal_in_MRayl": 43.9, "Debye_temperature_from_the_elastic_constants_in_K": 509, "least_lattice_thermal_conductivity_at_300_K_by_Cahill's_model_in_W/(m_K)": 1.18, "lattice_thermal_conductivity_at_300_K_by_Slack's_formula_in_W/(m_K)": 7.8}, "structure": {"cell": {"a": 5.692, "b": 7.817, "c": 5.467}, "sites": [["Sm", "4c", 0.0597, 0.25, 0.4864], ["Cr", "4a", 0, 0, 0], ["O", "4c", 0.4722, 0.25, 0.5933], ["O", "8d", 0.2034, 0.5484, 0.7]], "relaxed_in": "vdW-DF2", "starting_structure": "a calculated one from the Materials Project"}, "notes_on_the_results": {"notes": ["Sound, from the elastic constants by VASP's vdW-DF2: in a polycrystal 6.42 km/s lengthwise and 3.53 in shear, from a bulk modulus of 168 GPa, a shear modulus of 85.4 GPa and a density of 6.84 g/cm³. Its acoustic impedance is 43.9 MRayl.", "The three waves' speeds in km/s are 6.00, 3.84 and 3.72 along a; 6.59, 3.84 and 3.47 along b; 6.31, 3.72 and 3.47 along c. Over all directions they range from 3.01 to 6.61.", "Debye temperature: 509 K, from a mean speed of 3.93 km/s, which is over the single crystal's directions and weights the slowest waves most.", "Cahill's model gives 1.18 W/(m K) at 300 K for the conductivity that its lattice would have as a glass, which is roughly the least that it could have.", "Slack's formula gives 7.8 W/(m K) at 300 K, for 20 atoms in the primitive cell and a Grüneisen parameter of 1.67, which is only guessed from Poisson's ratio, 0.28. No scattering of phonons was calculated."]}, "run_times": {"this_calculation": ["The learned potential PET-OMat, finite-difference Hessian to precondition DFT's relaxation, 7 runs (20 atoms): 11 to 13 s each on 4 vCPUs (Intel Xeon), summing to 85 s.", "VASP, vdW-DF2 relaxation in a fixed cell for the elastic constants, 7 runs (20 atoms, 72 k-points, spin-polarised): from 7.2 min to 13 min (both of those: 3 steps) on 32 vCPUs, summing to 64 min.", "Together these used 34 vCPU-hours."]}}